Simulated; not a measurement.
{"formula": "BiGa2OF7", "space_group": "Imm2", "property": "infrared spectrum", "method": {"name": "r²SCAN, from the harmonic vibrations at Γ and the Born charges", "program": "dft", "known_error": "In our tests of r²SCAN on 200 measured infrared and Raman lines of 41 crystals, half of the frequencies were within 1.6% and nine in ten within 7%, soft ones worst, but no intensity was compared with a measurement."}, "notes": ["By symmetry, the optical modes are 4A2, seen in Raman spectra alone; and 9A1 + 9B1 + 8B2, seen in both Raman and infrared spectra.", "Only a few kinds of bond are examined in naming a mode's motion, so it may also stretch others.", "The lines are at their harmonic, transverse frequencies. Stability away from Γ wasn't calculated. Intensities are areas, averaged over directions and for a mole of the formula as it's written. A relative one has the largest as 100, and is null where symmetry forbids the line. Brackets give the direction of the field that is absorbed. Only the main shares of the kinetic energy are given.", "r²SCAN can greatly overstate the polar distortion of a salt of Pb or Bi, and the frequencies and the static permittivity may then be well off.", "The values leave out spin–orbit coupling.", "The remaining notes are on the crystal's structure and ground state.", "With spin–orbit coupling a gap in r²SCAN is usually too narrow, so it needn't be nearer the real one than the gap without."], "caution": "Some of these results are doubtful; see the notes after them.", "values": {"infrared_active_lines": 26, "strongest_line_cm-1": 451, "its_intensity_km_per_mol": 939, "total_intensity_km_per_mol": 4190, "highest_polar_longitudinal_frequency_cm-1": 717, "lines": [{"frequency_cm-1": 28, "symmetry": "B2 (∥ b)", "relative_intensity": 0, "raman_active": true, "kinetic_energy": "F 93%"}, {"frequency_cm-1": 79, "symmetry": "B1 (∥ a)", "relative_intensity": 0, "raman_active": true, "kinetic_energy": "F 70%, Ga 28%"}, {"frequency_cm-1": 96, "symmetry": "B2 (∥ b)", "relative_intensity": 8, "raman_active": true, "kinetic_energy": "F 59%, Bi 34%"}, {"frequency_cm-1": 103, "symmetry": "B1 (∥ a)", "relative_intensity": 0, "raman_active": true, "kinetic_energy": "Bi 44%, Ga 42%"}, {"frequency_cm-1": 138, "symmetry": "A2", "relative_intensity": null, "raman_active": true, "kinetic_energy": "F 79%, Ga 21%"}, {"frequency_cm-1": 138, "symmetry": "A1 (∥ c)", "relative_intensity": 15, "raman_active": true, "kinetic_energy": "F 53%, Bi 43%"}, {"frequency_cm-1": 160, "symmetry": "A2", "relative_intensity": null, "raman_active": true, "kinetic_energy": "F 69%, Ga 31%"}, {"frequency_cm-1": 186, "symmetry": "B1 (∥ a)", "relative_intensity": 0, "raman_active": true, "kinetic_energy": "Ga 64%, F 33%"}, {"frequency_cm-1": 187, "symmetry": "B2 (∥ b)", "relative_intensity": 29, "raman_active": true, "kinetic_energy": "F 79%"}, {"frequency_cm-1": 203, "symmetry": "A1 (∥ c)", "relative_intensity": 0, "raman_active": true, "kinetic_energy": "F 57%, Ga 31%"}, {"frequency_cm-1": 217, "symmetry": "B2 (∥ b)", "relative_intensity": 3, "raman_active": true, "kinetic_energy": "F 71%, O 24%"}, {"frequency_cm-1": 235, "symmetry": "B1 (∥ a)", "relative_intensity": 37, "raman_active": true, "kinetic_energy": "F 80%"}, {"frequency_cm-1": 267, "symmetry": "A1 (∥ c)", "relative_intensity": 0, "raman_active": true, "kinetic_energy": "F 83%, Ga 16%"}, {"frequency_cm-1": 280, "symmetry": "B1 (∥ a)", "relative_intensity": 9, "raman_active": true, "kinetic_energy": "F 99%", "motion": "stretches Ga–F"}, {"frequency_cm-1": 282, "symmetry": "A2", "relative_intensity": null, "raman_active": true, "kinetic_energy": "F 70%, Ga 30%"}, {"frequency_cm-1": 284, "symmetry": "B2 (∥ b)", "relative_intensity": 17, "raman_active": true, "kinetic_energy": "F 73%, O 23%"}, {"frequency_cm-1": 302, "symmetry": "B1 (∥ a)", "relative_intensity": 12, "raman_active": true, "kinetic_energy": "F 92%", "motion": "stretches Ga–F"}, {"frequency_cm-1": 306, "symmetry": "B2 (∥ b)", "relative_intensity": 11, "raman_active": true, "kinetic_energy": "F 71%, Ga 22%"}, {"frequency_cm-1": 328, "symmetry": "A1 (∥ c)", "relative_intensity": 27, "raman_active": true, "kinetic_energy": "F 87%"}, {"frequency_cm-1": 352, "symmetry": "B2 (∥ b)", "relative_intensity": 1, "raman_active": true, "kinetic_energy": "F 48%, O 29%, Ga 19%"}, {"frequency_cm-1": 354, "symmetry": "A1 (∥ c)", "relative_intensity": 2, "raman_active": true, "kinetic_energy": "Ga 62%, F 35%"}, {"frequency_cm-1": 380, "symmetry": "B1 (∥ a)", "relative_intensity": 24, "raman_active": true, "kinetic_energy": "F 84%", "motion": "stretches Ga–F"}, {"frequency_cm-1": 418, "symmetry": "A1 (∥ c)", "relative_intensity": 42, "raman_active": true, "kinetic_energy": "F 65%, Ga 34%", "motion": "stretches Ga–F"}, {"frequency_cm-1": 450, "symmetry": "A1 (∥ c)", "relative_intensity": 24, "raman_active": true, "kinetic_energy": "F 84%", "motion": "stretches Ga–F"}, {"frequency_cm-1": 451, "symmetry": "B2 (∥ b)", "relative_intensity": 100, "raman_active": true, "kinetic_energy": "F 79%, Ga 18%", "motion": "stretches Ga–F"}, {"frequency_cm-1": 466, "symmetry": "B1 (∥ a)", "relative_intensity": 41, "raman_active": true, "kinetic_energy": "F 84%", "motion": "stretches Ga–F"}, {"frequency_cm-1": 489, "symmetry": "A2", "relative_intensity": null, "raman_active": true, "kinetic_energy": "F 83%, Ga 17%", "motion": "stretches Ga–F"}, {"frequency_cm-1": 504, "symmetry": "A1 (∥ c)", "relative_intensity": 7, "raman_active": true, "kinetic_energy": "F 87%", "motion": "stretches Ga–F"}, {"frequency_cm-1": 574, "symmetry": "B1 (∥ a)", "relative_intensity": 5, "raman_active": true, "kinetic_energy": "O 76%, F 20%", "motion": "stretches Ga–O"}, {"frequency_cm-1": 676, "symmetry": "A1 (∥ c)", "relative_intensity": 31, "raman_active": true, "kinetic_energy": "O 75%, F 23%", "motion": "stretches Ga–O"}]}, "structure": {"cell": {"a": 5.9, "b": 7.218, "c": 7.317}, "sites": [["Bi", "2a", 0, 0, 0], ["Ga", "4c", 0.2466, 0, 0.4572], ["O", "2a", 0, 0, 0.2912], ["F", "2a", 0, 0, 0.6398], ["F", "2b", 0, 0.5, 0.1263], ["F", "2b", 0, 0.5, 0.7893], ["F", "8e", 0.2498, 0.2396, 0.9799]], "relaxed_in": "r²SCAN", "starting_structure": "a calculated one, made by putting other elements into a structure from the Materials Project or the Crystallography Open Database and relaxing it with the learned potential PET-OMat"}, "ground_state": {"method": "r²SCAN", "program": "dft", "energy_above_hull_meV_per_atom": 66, "magnetic_order": "none"}, "notes_on_the_results": {"notes": ["The Born charges, as means over directions and each element's atoms, are 4.04 for Bi, 3.22 for Ga, −1.97 for O and −1.21 for F. A line's dipole needn't follow from the mean Born charges, since their principal values run from 3.19 to 4.79 for Bi, from −3.25 to −0.97 for O and from −2.53 to −0.57 for F.", "The lowest vibration at Γ, at 28 cm⁻¹, is too near zero to tell whether the crystal would distort.", "The stiffness against its softest strain is too small, or too uncertain, to tell whether the structure is mechanically stable.", "The remaining notes are on the crystal's structure and ground state.", "Without spin–orbit coupling, a wide gap in r²SCAN of an oxide of Bi is typically within about 10% of the measured edge of absorption."]}, "run_times": {"this_property": ["r²SCAN DFPT Γ-point phonons, permittivity and Born charges with their ground state (11 atoms, 4×4×4 k-mesh, further k-points of its own for the field's response): 53 s on 16 vCPUs (Intel Xeon)."]}}